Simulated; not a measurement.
{"formula": "La3AuGe", "space_group": "P-1", "property": "Mössbauer parameters", "of": {"nucleus": "197Au"}, "method": {"name": "r²SCAN", "program": "dft", "known_error": "Those of linear gold(I) were 11 to 38% too small, and those of square-planar gold(III) up to 1.9 mm/s off, most of all where the measured one is near zero. These runs use the DFT code's usual PAW data, as the ground state did."}, "notes": ["The hyperfine field rests on the calculated magnetic order, leaves out its orbital and dipolar parts, which can be as large, and isn't given as a value. It has hardly been tested at this nucleus, and may be several times off.", "Spin–orbit coupling is left out, which can move the gradients at and beside Au. In our tests it moved some heavy elements' by next to nothing, and Bi's in Bi₂Se₃ by over half.", "The gradients are those of the magnetic state, whose order, uneven filling of the orbitals or slight distortion can give a site a gradient or an asymmetry that the structure's symmetry forbids.", "Where the asymmetry is near 1, the signs and Vzz's axis say little.", "The line was fitted to shifts from −1.47 to +2.45 mm/s, so one outside that range may be further off.", "The remaining notes are on the crystal's structure and ground state.", "r²SCAN can give a metal moments that are too large, or that the real one lacks, and can choose the wrong order."], "structure": {"cell": {"a": 6.221, "b": 6.269, "c": 8.195, "alpha": 82.64, "beta": 76.39, "gamma": 75.94}, "sites": [["La", "2i", 0.0595, 0.2143, 0.0785], ["La", "2i", 0.2083, 0.1919, 0.5307], ["La", "2i", 0.4173, 0.6625, 0.1914], ["Au", "2i", 0.2751, 0.6651, 0.5809], ["Ge", "2i", 0.4346, 0.8777, 0.8164]], "relaxed_in": "r²SCAN", "starting_structure": "a calculated one from the Alexandria database"}, "values": {"sites": {"Au": {"isomer_shift_mm_per_s": null, "quadrupole_splitting_mm_per_s": 1.89, "Vzz_1e21_V_per_m2": 15.9, "asymmetry": 0.88, "Vzz_axis": "at 76° to its shortest bond (to Ge)", "contact_hyperfine_field_T": null}}}, "ground_state": {"method": "r²SCAN", "program": "dft", "energy_above_hull_meV_per_atom": 84, "magnetic_order": "ferrimagnetic", "kind_of_order_is_decided_in_this_method": false}, "notes_on_the_results": {"notes": ["The parameters are for atoms at rest. Velocities are for the γ ray of 77.3 keV. The splitting has the sign of eQVzz, for the ground level's tabulated quadrupole moment Q of +547 mb (Stone, IAEA, INDC(NDS)-0833, 2021).", "At Au the isomer shift comes out as +6.95 mm/s.", "At Au the calculation gives a contact hyperfine field of −4.3 T, counted as positive along the crystal's net spin moment.", "By Löwdin's projections in the DFT code, Au's d orbitals hold 9.55 electrons, and dxy + dx²−y² − (dxz + dyz)/2 − dz² is −0.01, with z along the axis of Vzz. These counts move charge from anions to cations, so they compare only between sites with like neighbours, and to about 0.03 electron. A positive imbalance makes Vzz more positive, but uneven p orbitals, which aren't counted, often outweigh it.", "The isomer shift is against a source in Pt, from the density at the nucleus by a straight line that is fitted to the measured shifts of 12 sites. It misses those by nearly a fifth of their range, so the shift isn't given as a value."]}, "run_times": {"this_property": ["r²SCAN single point with electric field gradients (10 atoms, 1,430 k-points, spin-polarised): 4.8 min on 60 vCPUs (Intel Xeon).", "r²SCAN single point with electric field gradients on a coarser k-mesh as a check (10 atoms, 700 k-points, spin-polarised): 7.7 min on 16 vCPUs (Intel Xeon).", "r²SCAN single point (10 atoms, 320 k-points, spin-polarised): 49 min on 16 vCPUs (AMD EPYC).", "Together these used 20 vCPU-hours."]}}